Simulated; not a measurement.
{"formula": "Ni2RhPtGe2", "space_group": "P4mm", "property": "electric field gradients and quadrupole couplings", "method": {"name": "r²SCAN", "program": "our DFT code", "known_error": "These runs use's own PAW data, which differ from the ground state's."}, "notes": ["The gradients are for atoms at rest. Vzz is the tensor's principal value of largest size. A coupling is the size of eQVzz/h, for the isotope's tabulated quadrupole moment Q (Stone, IAEA, INDC(NDS)-0833, 2021). A site's number counts its element's sites in the structure's order.", "Spin–orbit coupling is left out, which can move the gradients at and beside Pt. In our tests it moved some heavy elements' by next to nothing, and Bi's in Bi₂Se₃ by over half.", "We haven't compared a gradient at Pt with measurement, so the known error doesn't cover it."], "caution": "Some of these results are doubtful; see the notes after them.", "values": {"sites": {"Ni": {"Vzz_1e21_V_per_m2": 1.86, "asymmetry": 0.4, "isotope": "61Ni", "quadrupole_coupling_size_MHz": 7.28, "highest_NQR_line_MHz": 3.74}, "Rh": {"Vzz_1e21_V_per_m2": -3.71, "asymmetry": 0.0}, "Pt": {"Vzz_1e21_V_per_m2": -15.5, "asymmetry": 0.0, "Vzz_axis": "along c (towards a neighbouring Ge)"}, "Ge1": {"Vzz_1e21_V_per_m2": -6.71, "asymmetry": 0.0, "isotope": "73Ge", "quadrupole_coupling_size_MHz": 31.8, "highest_NQR_line_MHz": 5.3}, "Ge2": {"Vzz_1e21_V_per_m2": -3.75, "asymmetry": 0.0, "isotope": "73Ge", "quadrupole_coupling_size_MHz": 17.8, "highest_NQR_line_MHz": 2.96}}}, "structure": {"cell": {"a": 3.583, "c": 6.188}, "sites": [["Ni", "2c", 0.5, 0, 0], ["Rh", "1a", 0, 0, 0.3577], ["Pt", "1b", 0.5, 0.5, 0.6439], ["Ge", "1a", 0, 0, 0.748], ["Ge", "1b", 0.5, 0.5, 0.2497]], "relaxed_in": "r²SCAN", "starting_structure": "a calculated one from the Open Quantum Materials Database"}, "ground_state": {"method": "r²SCAN", "program": "our DFT code", "energy_above_hull_meV_per_atom": 0, "magnetic_order": "none"}, "notes_on_the_results": {"notes": ["By Löwdin's projections in our DFT code, Pt's d orbitals hold 9.05 electrons, and dxy + dx²−y² − (dxz + dyz)/2 − dz² is +0.04, with z along the axis of Vzz. These counts move charge from anions to cations, so they compare only between sites with like neighbours, and to about 0.03 electron. A positive imbalance makes Vzz more positive, but uneven p orbitals, which aren't counted, often outweigh it.", "The gradient at Pt is what is left of large parts that cancel.", "The gradient at Ni is less sure than the known error says. In our repeats of gradients over 0.3 × 10²¹ V/m² that passed our other checks, our DFT code's and VASP's sizes differed by over a quarter at 17 of 48 sites of Ni, against 4% of the sites of most other elements.", "At Ni, Rh, Ge1 and Ge2, a coarser mesh of k-points may change the gradient by up to a quarter, or by 0.04 × 10²¹ V/m² where it is small."]}, "run_times": {"this_property": ["Our DFT code, r²SCAN single point with electric field gradients (6 atoms, 5,054 k-points): 93 s on 4 vCPUs (Intel Xeon).", "Our DFT code, r²SCAN single point with electric field gradients on a coarser k-mesh as a check (6 atoms, 2,268 k-points): 26 s on 4 vCPUs (Intel Xeon).", "Our DFT code, r²SCAN single point (6 atoms, 1,152 k-points): 32 s on 4 vCPUs (AMD EPYC).", "Together these used 10 vCPU-minutes."]}}